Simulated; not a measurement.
{"material": "amorphous SiO₂/largely crystalline HfO₂ with an oxide layer of 75% Sn and 25% Tc", "family": "dipole layers between amorphous silica and largely crystalline hafnia", "design": {"dopant": "Tc", "codopant": "Sn", "share": 75}, "added_cations_1e14_per_cm2": {"Sn": 5.44, "Tc": 1.81}, "method": "Learned potentials made this structure. NEP89 quenched the two films, and PET-MAD relaxed them, and then, with every mass set to 25 u, melted the middle of the stack at 5000 K, held it at 3200 K for 4.5 ps, cooled it to 1400 K in 9 ps and then to 100 K, and relaxed it. r²SCAN at 500 eV (PAW, Γ point, dipole correction) then relaxed it for up to 12 steps, towards 0.12 eV/Å. Atoms tagged 0 stayed where the potentials put them, and those tagged 2 moved as one body. The undoped stacks' and crystalline oxides' values were calculated beforehand in the DFT code, with the same PAW files. A threshold shift is the vacuum step of a blank, which is the same stack with a layer of HfO₂, less this stack's. In trials with Tc alone, no chain of bonds joined the silica to the hafnia in 8 of 11 cells. The shift of such a cell is that of two separate faces with the oxide between them, and not of a bonded gate stack.", "check_against_measurements": "This method missed its check: for six elements, differences between mean shifts were 0.32 V off, where 0.25 was allowed and predicting no change gives 0.44. That supports a large change's direction, and not its size. The other quantities are unchecked. No measured shift was compared for Sn. No measured shift was compared for Tc.", "limits": "There is no silicon channel, gate metal or fixed charge, and the layer was put at the interface by hand. The potentials have no explicit long-range electrostatics. PET-MAD's energies favour large dipoles more than r²SCAN's do, so it probably exaggerates differences between layers. The slab's free faces can set its gap. The melt's height is fixed by an assumed volume for each oxide, which the added thickness mostly repeats.", "note": "This is one small glass. Its step scatters from glass to glass by 0.6 to 1.2 V, depending on the layer, so only the mean of many is a prediction. A state's shares are as the DFT code divides it among the atoms, and another division would give other shares.", "zero_of_the_shifts": "The blank only adds HfO₂ to HfO₂, which should shift nothing, yet its vacuum step lies 0.26 ± 0.05 V from that of the stack with no layer, for an unknown cause. So the zero of these shifts is unsure by about that much, and those from the blank were mostly more negative than the measured ones.", "threshold_shift_of_all_cells_V": {"mean": 0.016, "standard_error": 0.079, "cells": 110, "mean_from_the_stack_with_no_layer": 0.303}, "r2SCAN": {"vacuum_step_hafnia_less_silica_eV": -2.158, "slab_gap_eV": 1.072, "highest_filled_state_shares": {"Si": 0.0, "O": 0.94, "Hf": 0.0, "Tc": 0.0, "Sn": 0.05}, "lowest_empty_state_shares": {"Si": 0.0, "O": 0.5, "Hf": 0.02, "Tc": 0.47, "Sn": 0.01}, "threshold_shift_V": 0.363, "largest_force_left_eV_per_angstrom": 1.286, "dopants": {"Sn": {"effective_coordination_number": 3.85, "oxygen_bond_angstrom": 1.997, "share_of_its_oxygens_on_Si": 0.71, "share_of_its_oxygens_on_Hf": 0.14}, "Tc": {"effective_coordination_number": 3.84, "oxygen_bond_angstrom": 1.713, "share_of_its_oxygens_on_Si": 0.12, "share_of_its_oxygens_on_Hf": 0.25}}, "Si_O_Si_bridges": 38, "oxygens_on_one_Si": 20, "O_O_bonds": 1}, "structure_from_the_learned_potentials": {"cell_angstrom": [10.5, 10.5, 30.0], "elements": "Si O O Si O O Si O O O O O O O O O O O Si Si O Si O O O O Si Si O O Si O O Si Si O Si O Si Si O O O O Si Si O O O O O O O Si Si O O O Si Si Si O O Si O O O Si O O O Si O O O O Hf O O O O Hf O O O O Hf O O O O O O Hf O Hf O O Hf O O O O Hf Hf Hf Hf Hf O Hf Hf Hf Hf O Hf Hf Hf O Hf O O O O Hf O Hf O O O O O O O O O O Hf O O Hf O Hf O O O Tc O Sn Sn O O O O O O Sn Sn Sn O O O O O O O O O Tc O O Sn", "tags": "001001101000110110010000100110111011001001111000011011011100100101110101111211211112112222121222212212221121211121221122111221112212122211222112111111111111111111111111111", "positions_angstrom": [[9.808, 4.388, 6.012], [6.827, 3.411, 7.805], [6.935, 7.98, 12.24], [0.954, 9.727, 6.459], [6.502, 7.398, 5.463], [5.032, 6.956, 9.83], [2.982, 4.498, 9.164], [2.878, 5.903, 8.367], [8.505, 7.472, 9.817], [0.759, 0.532, 5.473], [5.803, 4.938, 6.015], [9.678, 7.114, 7.467], [5.713, 1.289, 15.49], [2.979, 2.008, 11.469], [9.866, 4.404, 7.626], [2.95, 8.312, 9.188], [6.439, 1.066, 12.971], [4.779, 7.23, 7.3], [6.358, 0.833, 6.447], [9.688, 1.729, 10.507], [8.28, 4.0, 5.617], [10.03, 7.358, 5.904], [0.396, 3.266, 5.519], [7.738, 0.859, 7.346], [6.263, 4.457, 10.347], [0.888, 8.255, 5.778], [6.811, 3.658, 6.209], [9.88, 7.096, 10.655], [2.378, 9.836, 11.228], [4.859, 0.7, 7.163], [10.464, 4.317, 9.125], [2.457, 7.18, 11.64], [7.669, 5.342, 12.376], [3.263, 0.778, 7.597], [5.833, 3.426, 9.118], [3.325, 4.828, 10.683], [3.914, 7.117, 8.643], [10.159, 9.804, 7.481], [5.188, 1.39, 13.969], [6.037, 6.415, 6.658], [4.265, 3.652, 8.624], [2.527, 3.926, 17.312], [6.034, 2.047, 9.996], [10.363, 5.66, 10.052], [3.15, 5.731, 12.017], [0.844, 1.93, 6.324], [7.196, 6.24, 7.817], [6.655, 10.052, 5.466], [10.175, 5.834, 5.337], [0.705, 1.212, 10.546], [9.583, 3.213, 9.899], [2.39, 1.992, 6.887], [0.515, 8.196, 10.276], [2.278, 0.879, 10.592], [7.415, 8.677, 5.86], [8.904, 1.912, 11.94], [1.517, 3.818, 9.038], [3.068, 0.872, 9.191], [9.21, 0.554, 7.993], [8.287, 7.394, 8.235], [1.971, 2.643, 16.495], [6.299, 2.237, 5.602], [8.869, 8.301, 5.216], [2.1, 8.339, 10.565], [10.222, 1.77, 7.523], [8.286, 8.279, 14.598], [4.612, 6.032, 12.614], [8.111, 8.429, 16.212], [7.6, 8.695, 7.502], [8.949, 0.625, 9.578], [2.43, 9.941, 7.127], [8.367, 8.256, 12.93], [4.796, 2.906, 13.371], [9.759, 7.818, 20.839], [7.908, 5.0, 19.282], [6.199, 8.966, 24.773], [5.957, 4.242, 19.411], [8.824, 1.077, 15.376], [2.701, 8.968, 24.775], [7.968, 0.064, 18.969], [0.236, 0.311, 18.834], [9.535, 9.18, 19.36], [7.829, 7.99, 19.264], [4.446, 6.563, 22.77], [0.897, 5.466, 19.197], [8.721, 2.418, 18.601], [4.444, 2.565, 24.347], [9.697, 6.527, 24.732], [0.948, 9.287, 22.962], [2.697, 3.714, 24.784], [4.076, 3.014, 19.778], [6.195, 1.272, 24.718], [4.366, 5.577, 19.13], [2.698, 10.402, 23.241], [0.94, 1.317, 22.762], [6.2, 10.403, 23.245], [4.443, 1.312, 22.761], [5.325, 8.274, 19.963], [9.699, 10.407, 23.248], [9.699, 8.97, 24.779], [9.683, 5.304, 21.116], [4.448, 9.285, 22.956], [7.948, 1.316, 22.765], [4.449, 7.819, 24.351], [0.818, 1.256, 20.58], [7.996, 1.433, 20.555], [0.945, 2.565, 24.352], [2.644, 4.366, 19.204], [6.192, 3.714, 24.774], [1.012, 6.801, 20.689], [8.048, 6.517, 20.645], [9.838, 3.996, 19.456], [7.95, 7.819, 24.352], [8.321, 6.836, 16.686], [6.196, 5.154, 23.251], [2.696, 5.154, 23.257], [4.25, 6.868, 20.716], [1.217, 2.938, 19.623], [0.948, 7.821, 24.357], [9.696, 1.274, 24.722], [5.162, 0.594, 18.682], [2.722, 0.547, 20.975], [3.706, 0.704, 13.83], [9.698, 5.157, 23.258], [7.951, 6.565, 22.769], [6.306, 9.344, 18.702], [9.636, 10.484, 21.079], [6.268, 0.15, 21.103], [7.948, 4.039, 22.964], [7.952, 9.288, 22.959], [2.645, 5.354, 21.15], [2.698, 6.526, 24.728], [6.167, 5.663, 21.101], [2.694, 1.272, 24.712], [0.947, 4.04, 22.97], [6.201, 6.523, 24.722], [9.459, 1.053, 17.283], [7.223, 4.164, 13.0], [4.443, 4.036, 22.959], [7.946, 2.568, 24.351], [9.695, 3.716, 24.784], [4.612, 1.288, 20.625], [9.633, 2.574, 20.951], [0.944, 6.568, 22.774], [0.744, 8.129, 18.708], [1.883, 8.462, 17.318], [1.995, 7.044, 16.434], [2.159, 9.805, 13.776], [9.433, 0.838, 13.562], [3.004, 1.431, 16.89], [9.936, 4.585, 17.337], [0.922, 0.956, 13.464], [1.403, 9.679, 16.216], [0.485, 2.146, 16.845], [5.832, 3.451, 17.628], [6.526, 2.721, 11.8], [4.873, 1.859, 17.148], [2.741, 2.853, 13.211], [9.22, 9.312, 17.059], [6.654, 8.867, 16.789], [9.025, 9.7, 12.611], [9.93, 5.463, 14.708], [3.434, 8.835, 17.875], [2.255, 4.768, 12.946], [6.417, 2.679, 20.593], [9.478, 7.228, 12.219], [2.594, 7.937, 20.708], [8.985, 5.258, 16.067], [7.766, 4.178, 15.711], [2.022, 3.04, 14.961], [6.125, 6.337, 11.39]]}, "structure_after_r2SCAN": {"cell_angstrom": [10.5, 10.5, 30.0], "elements": "Si O O Si O O Si O O O O O O O O O O O Si Si O Si O O O O Si Si O O Si O O Si Si O Si O Si Si O O O O Si Si O O O O O O O Si Si O O O Si Si Si O O Si O O O Si O O O Si O O O O Hf O O O O Hf O O O O Hf O O O O O O Hf O Hf O O Hf O O O O Hf Hf Hf Hf Hf O Hf Hf Hf Hf O Hf Hf Hf O Hf O O O O Hf O Hf O O O O O O O O O O Hf O O Hf O Hf O O O Tc O Sn Sn O O O O O O Sn Sn Sn O O O O O O O O O Tc O O Sn", "tags": "001001101000110110010000100110111011001001111000011011011100100101110101111211211112112222121222212212221121211121221122111221112212122211222112111111111111111111111111111", "positions_angstrom": [[9.808, 4.388, 6.012], [6.827, 3.411, 7.805], [6.82, 7.773, 12.046], [0.954, 9.727, 6.459], [6.502, 7.398, 5.463], [4.987, 6.846, 9.823], [2.971, 4.494, 9.156], [2.878, 5.903, 8.367], [8.539, 7.456, 9.801], [0.759, 0.532, 5.473], [5.803, 4.938, 6.015], [9.678, 7.114, 7.467], [5.648, 0.564, 15.351], [3.006, 2.078, 11.532], [9.866, 4.404, 7.626], [2.959, 8.306, 9.193], [6.465, 1.101, 12.9], [4.779, 7.23, 7.3], [6.358, 0.833, 6.447], [9.819, 1.679, 10.495], [8.28, 4.0, 5.617], [10.03, 7.358, 5.904], [0.396, 3.266, 5.519], [7.738, 0.859, 7.346], [6.339, 4.407, 10.267], [0.888, 8.255, 5.778], [6.811, 3.658, 6.209], [9.904, 7.062, 10.625], [2.453, 9.819, 11.225], [4.859, 0.7, 7.163], [10.484, 4.293, 9.109], [2.456, 7.176, 11.646], [7.548, 5.213, 12.429], [3.263, 0.778, 7.597], [5.832, 3.392, 9.093], [3.196, 4.787, 10.713], [3.914, 7.117, 8.643], [10.159, 9.804, 7.481], [5.191, 1.141, 13.91], [6.037, 6.415, 6.658], [4.265, 3.652, 8.624], [2.642, 2.645, 17.066], [6.104, 1.983, 9.915], [10.405, 5.631, 10.034], [3.112, 5.727, 12.03], [0.844, 1.93, 6.324], [7.196, 6.24, 7.817], [6.655, 10.052, 5.466], [10.175, 5.834, 5.337], [0.814, 1.188, 10.586], [9.632, 3.177, 9.932], [2.39, 1.992, 6.887], [0.529, 8.185, 10.301], [2.402, 0.878, 10.66], [7.415, 8.677, 5.86], [9.006, 1.776, 11.936], [1.525, 3.786, 8.984], [3.112, 0.904, 9.205], [9.21, 0.554, 7.993], [8.287, 7.394, 8.235], [1.738, 1.719, 16.039], [6.299, 2.237, 5.602], [8.869, 8.301, 5.216], [2.118, 8.355, 10.573], [10.222, 1.77, 7.523], [8.122, 7.971, 14.406], [4.597, 5.91, 12.595], [7.932, 7.843, 15.988], [7.6, 8.695, 7.502], [9.017, 0.608, 9.588], [2.43, 9.941, 7.127], [8.22, 8.044, 12.765], [4.67, 2.721, 14.065], [9.49, 7.015, 20.583], [7.612, 4.243, 19.019], [5.911, 8.12, 24.507], [5.688, 3.404, 19.173], [8.624, 0.656, 15.226], [2.413, 8.123, 24.509], [7.68, -0.724, 18.756], [-0.014, -0.453, 18.631], [9.304, 8.401, 19.12], [7.641, 7.205, 18.932], [4.158, 5.718, 22.504], [0.657, 4.645, 18.872], [8.425, 1.649, 18.426], [4.156, 1.72, 24.08], [9.409, 5.682, 24.465], [0.66, 8.442, 22.695], [2.41, 2.868, 24.518], [3.768, 2.257, 19.692], [5.907, 0.427, 24.451], [4.094, 4.747, 18.834], [2.41, 9.557, 22.975], [0.652, 0.472, 22.496], [5.912, 9.558, 22.978], [4.156, 0.467, 22.495], [5.301, 7.301, 19.852], [9.411, 9.562, 22.981], [9.411, 8.125, 24.513], [9.396, 4.524, 20.835], [4.161, 8.44, 22.689], [7.66, 0.471, 22.499], [4.161, 6.974, 24.085], [0.544, 0.481, 20.338], [7.728, 0.635, 20.325], [0.657, 1.72, 24.085], [2.389, 3.525, 18.886], [5.904, 2.869, 24.508], [0.742, 5.958, 20.425], [7.726, 5.76, 20.362], [9.559, 3.216, 19.217], [7.662, 6.974, 24.086], [8.352, 6.25, 16.293], [5.908, 4.308, 22.984], [2.408, 4.309, 22.991], [4.006, 6.001, 20.451], [0.936, 2.156, 19.364], [0.66, 6.976, 24.09], [9.408, 0.429, 24.456], [4.723, -0.24, 18.401], [2.43, -0.272, 20.727], [3.874, 0.377, 13.374], [9.41, 4.312, 22.992], [7.663, 5.72, 22.503], [6.035, 8.562, 18.545], [9.359, 9.685, 20.838], [5.967, -0.703, 20.796], [7.66, 3.194, 22.698], [7.664, 8.443, 22.693], [2.359, 4.491, 20.862], [2.41, 5.681, 24.462], [5.88, 4.768, 20.871], [2.406, 0.427, 24.446], [0.659, 3.195, 22.703], [5.913, 5.678, 24.456], [9.194, 0.341, 17.086], [7.056, 3.979, 12.927], [4.155, 3.191, 22.693], [7.658, 1.722, 24.085], [9.407, 2.871, 24.518], [4.312, 0.48, 20.366], [9.366, 1.795, 20.731], [0.656, 5.723, 22.508], [0.527, 7.299, 18.517], [1.79, 7.324, 17.184], [1.789, 5.812, 16.445], [2.523, 9.461, 13.876], [9.416, 0.408, 13.49], [2.761, 0.418, 15.977], [9.584, 3.744, 17.059], [0.817, 0.079, 13.564], [1.254, 8.492, 16.093], [0.324, 1.317, 16.657], [5.515, 2.51, 17.478], [6.966, 2.503, 11.612], [4.463, 1.039, 16.826], [2.896, 2.964, 13.284], [9.031, 8.712, 16.846], [6.47, 8.123, 16.637], [8.659, 9.544, 12.376], [9.494, 4.333, 14.382], [3.359, 7.711, 17.727], [2.285, 4.823, 13.099], [6.128, 1.836, 20.366], [9.448, 7.086, 12.176], [2.359, 7.07, 20.455], [8.646, 4.517, 15.824], [7.201, 3.709, 15.656], [1.504, 2.438, 14.626], [6.074, 6.147, 11.328]]}, "run_times": ["melt and quench of 2 cells with the learned potential PET-MAD, 64 runs (171 atoms): 4,347 to 7,940 s each on 4 vCPUs (AMD EPYC).", "r²SCAN relaxation, 126 runs (171 atoms): 133 to 1,594 s each on 16 vCPUs (AMD EPYC, Intel Xeon).", "HSE06 single point, 4 runs (171 atoms): 742 to 1,314 s each on 16 vCPUs (AMD EPYC)."]}